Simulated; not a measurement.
{"formula": "NiGa2SnO6", "space_group": "R3", "property": "electric field gradients and quadrupole couplings", "method": {"name": "r²SCAN+U (U = 2.4 eV on Ni)", "program": "dft", "known_error": "In our tests on 74 crystals, none a known magnet or with a U, 83 quadrupole couplings lay typically 10% from the measured ones, but small ones can be far off, and in four salts with nearly degenerate d orbitals Fe's Mössbauer splittings were mostly 1.6 to 3 times too large."}, "notes": ["The gradients are for atoms at rest. Vzz is the tensor's principal value of largest size. A coupling is the size of eQVzz/h, for the isotope's tabulated quadrupole moment Q (Stone, IAEA, INDC(NDS)-0833, 2021). A site's number counts its element's sites in the structure's order.", "Spin–orbit coupling is left out, which can move the gradients at and beside Sn. In our tests it moved some heavy elements' by next to nothing, and Bi's in Bi₂Se₃ by over half.", "The gradients are those of the magnetic state, whose order, uneven filling of the orbitals or slight distortion can give a site a gradient or an asymmetry that the structure's symmetry forbids. Where it makes a site's atoms differ, the largest is given. An NQR line leaves out the hyperfine field of that order, which would split it.", "The remaining notes are on the crystal's structure and ground state.", "In our tests on oxides of divalent Mn or Ni, the gap in r²SCAN with a U was mostly too narrow, by up to 1.8 eV.", "r²SCAN+U can choose the wrong magnetic order, or give one to a crystal that really has none."], "structure": {"cell": {"a": 5.116, "c": 13.731}, "sites": [["Ni", "3a", 0, 0, 0], ["Ga", "3a", 0, 0, 0.2107], ["Ga", "3a", 0, 0, 0.7065], ["Sn", "3a", 0, 0, 0.4978], ["O", "9b", 0.0384, 0.3548, 0.7702], ["O", "9b", 0.0421, 0.6845, 0.2697]], "relaxed_in": "r²SCAN+U (U = 2.4 eV on Ni)", "starting_structure": "a calculated one from the Alexandria database"}, "values": {"sites": {"Ni": {"Vzz_1e21_V_per_m2": 0.0}, "Ga1": {"Vzz_1e21_V_per_m2": 4.59, "asymmetry": 0.0, "Vzz_axis": "along c", "isotope": "69Ga", "quadrupole_coupling_size_MHz": 19.0, "highest_NQR_line_MHz": 9.49}, "Ga2": {"Vzz_1e21_V_per_m2": 1.92, "asymmetry": 0.0, "Vzz_axis": "along c", "isotope": "69Ga", "quadrupole_coupling_size_MHz": 7.95, "highest_NQR_line_MHz": 3.98}, "Sn": {"Vzz_1e21_V_per_m2": 3.88, "asymmetry": 0.0}, "O1": {"Vzz_1e21_V_per_m2": -6.37, "asymmetry": 0.65, "isotope": "17O", "quadrupole_coupling_size_MHz": 3.94, "highest_NQR_line_MHz": 1.1}, "O2": {"Vzz_1e21_V_per_m2": -4.78, "asymmetry": 0.57, "isotope": "17O", "quadrupole_coupling_size_MHz": 2.96, "highest_NQR_line_MHz": 0.84}}}, "ground_state": {"method": "r²SCAN+U", "program": "dft", "energy_above_hull_meV_per_atom": 76, "magnetic_order": "antiferromagnetic"}, "notes_on_the_results": {"notes": ["By Löwdin's projections, Ga1's p orbital along the axis of Vzz holds 0.43 electrons, and the two across it 0.44 each on average; Ga2's p orbital along the axis of Vzz holds 0.42 electrons, and the two across it 0.45 each on average. These counts move charge from anions to cations, so they compare only between sites with like neighbours, and to about 0.03 electron. In our tests an imbalance of under 0.2 electron followed the gradient poorly.", "At Ni, Vzz is under 0.005 in size, and is counted as zero."]}, "run_times": {"this_property": ["r²SCAN+U single point with electric field gradients (20 atoms, 256 k-points, spin-polarised): 35 s on 16 vCPUs (AMD EPYC).", "r²SCAN+U single point (20 atoms, 256 k-points, spin-polarised): 31 s on 16 vCPUs (AMD EPYC).", "Together these used 18 vCPU-minutes."]}}